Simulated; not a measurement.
{"formula": "Ni2MnS4", "space_group": "Imma", "property": "electric field gradients and quadrupole couplings", "method": {"name": "r²SCAN", "program": "our DFT code", "known_error": "In our tests on 74 crystals, none a known magnet or with a U, 83 quadrupole couplings lay typically 10% from the measured ones, but small ones can be far off, and in four salts with nearly degenerate d orbitals Fe's Mössbauer splittings were mostly 1.6 to 3 times too large."}, "notes": ["The gradients are for atoms at rest. Vzz is the tensor's principal value of largest size. A coupling is the size of eQVzz/h, for the isotope's tabulated quadrupole moment Q (Stone, IAEA, INDC(NDS)-0833, 2021). A site's number counts its element's sites in the structure's order.", "The gradients are those of the magnetic state, whose order, uneven filling of the orbitals or slight distortion can give a site a gradient or an asymmetry that the structure's symmetry forbids. Where it makes a site's atoms differ, the largest is given. An NQR line leaves out the hyperfine field of that order, which would split it.", "The remaining notes are on the crystal's structure and ground state.", "Without a U, r²SCAN can turn an insulating sulfide or selenide with moments into a metal, as r²SCAN did GaV₄S₈ in our tests, though most such metals had no gap in HSE06 either.", "r²SCAN can give a metal moments that are too large, or that the real one lacks, and can choose the wrong order."], "caution": "Some of these results are doubtful; see the notes after them.", "values": {"sites": {"Ni1": {"Vzz_1e21_V_per_m2": 0.52, "asymmetry": 0.98, "isotope": "61Ni", "quadrupole_coupling_size_MHz": 2.06, "highest_NQR_line_MHz": 1.18}, "Ni2": {"Vzz_1e21_V_per_m2": 1.03, "asymmetry": 0.36, "isotope": "61Ni", "quadrupole_coupling_size_MHz": 4.05, "highest_NQR_line_MHz": 2.07}, "Mn": {"Vzz_1e21_V_per_m2": 0.43, "asymmetry": 0.38, "Vzz_axis": "at 55° to its shortest bond (to S)", "isotope": "55Mn", "quadrupole_coupling_size_MHz": 3.39, "highest_NQR_line_MHz": 0.991}, "S1": {"Vzz_1e21_V_per_m2": 1.75, "asymmetry": 0.82, "isotope": "33S", "quadrupole_coupling_size_MHz": 2.93, "highest_NQR_line_MHz": 1.62}, "S2": {"Vzz_1e21_V_per_m2": -2.25, "asymmetry": 0.26, "isotope": "33S", "quadrupole_coupling_size_MHz": 3.78, "highest_NQR_line_MHz": 1.91}}}, "structure": {"cell": {"a": 6.762, "b": 6.843, "c": 9.62}, "sites": [["Ni", "4a", 0, 0, 0], ["Ni", "4e", 0, 0.25, 0.6251], ["Mn", "4c", 0.25, 0.25, 0.25], ["S", "8h", 0, 0.0092, 0.2423], ["S", "8i", 0.2339, 0.25, 0.0038]], "relaxed_in": "r²SCAN", "starting_structure": "a calculated one from the Alexandria database"}, "ground_state": {"method": "r²SCAN", "program": "our DFT code", "energy_above_hull_meV_per_atom": 16, "magnetic_order": "ferrimagnetic"}, "notes_on_the_results": {"notes": ["By Löwdin's projections, Mn's d orbitals hold 5.41 electrons, and dxy + dx²−y² − (dxz + dyz)/2 − dz² is −0.01, with z along the axis of Vzz. These counts move charge from anions to cations, so they compare only between sites with like neighbours, and to about 0.03 electron. A positive imbalance makes Vzz more positive, but uneven p orbitals, which aren't counted, often outweigh it.", "The gradient at Ni1 and Ni2 is less sure than the known error says. In our repeats of gradients over 0.3 × 10²¹ V/m² that passed our other checks, our DFT code's and VASP's sizes differed by over a quarter at 17 of 48 sites of Ni and 12 of 44 of Ir, against 4% of all others.", "At Ni1, Ni2, S1 and S2, a coarser mesh of k-points may change the gradient by up to a quarter, or by 0.04 × 10²¹ V/m² where it is small.", "Where the asymmetry is near 1, Vzz's sign and axis say little."]}, "run_times": {"this_property": ["Our DFT code, r²SCAN single point with electric field gradients, 2 runs (14 atoms, spin-polarised): 46 s (400 k-points) and 1.8 min (10×10×10 k-mesh) on 16 vCPUs (AMD EPYC).", "Our DFT code, r²SCAN single point (14 atoms, 400 k-points, spin-polarised): 62 s on 16 vCPUs (AMD EPYC).", "Together these used 58 vCPU-minutes."]}}